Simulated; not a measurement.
{"formula": "BaCa2Zn4", "space_group": "Immm", "property": "relaxed structure and formation energy", "method": {"name": "r²SCAN", "program": "dft", "known_error": "On alloys and other crystals with few anions or none in our tests, it missed measured formation enthalpies by 0.05 eV per atom and volumes by 1.5% on average. Its competing phases and elements may have used any of our builds. Put on one zero, their energies agreed within 0.13 meV per atom in nine of ten, but about one magnetic run in fifty ended in another state."}, "notes": ["The hull is built from a list of measured and predicted phases of these elements, in the same method. Most of those were relaxed by a learned potential and then loosely by DFT, which in a few left the potential's cell as it was.", "The states at the Fermi level are averaged over about 0.1 eV.", "A label such as Zn1 counts that element's sites, in the structure's order.", "The formation energy is relative to bcc Ba, fcc Ca and hcp Zn.", "Our list of phases has no other structure of this formula, so none was compared."], "structure": {"cell": {"a": 4.352, "b": 4.399, "c": 19.946}, "sites": [["Ba", "2a", 0, 0, 0], ["Ca", "4j", 0.5, 0, 0.3091], ["Zn", "4i", 0, 0, 0.4229], ["Zn", "4j", 0.5, 0, 0.1432]], "relaxed_in": "r²SCAN", "before_relaxation": {"source": "a calculated one from the Alexandria database", "space_group": "Immm", "cell": {"a": 4.213, "b": 4.57, "c": 20.008}, "sites": [["Ba", "2a", 0, 0, 0], ["Ca", "4j", 0.5, 0, 0.3088], ["Zn", "4i", 0, 0, 0.4262], ["Zn", "4j", 0.5, 0, 0.1443]]}}, "values": {"formation_energy_eV_per_atom": -0.212, "energy_above_hull_meV_per_atom": 60, "cohesive_energy_eV_per_atom": 1.94, "band_gap_eV": 0.0, "states_at_fermi_level_per_eV_per_atom": 0.71, "unenhanced_sommerfeld_coefficient_mJ_per_K2_per_mol_of_atoms": 1.68, "density_g_per_cm3": 4.17, "volume_Å3_per_atom": 27.27, "magnetic_order": "none", "dimensions_of_bonding": 3, "is_polar": false, "nearest_neighbours_Å": {"Zn–Zn": 2.56, "Ca–Zn": 3.14, "Ba–Zn": 3.45}, "neighbours": {"Ba": "12 Zn (8 at 3.45 and 4 at 3.59 Å)", "Ca": "7 Zn (2 at 3.14, 4 at 3.24 and 1 at 3.31 Å) and 4 Ca at 3.89 Å", "Zn1": "3 Zn (2 at 2.56 and 1 at 3.07 Å, the nearest two 118° apart), 2 Ca at 3.14 Å and 4 Ba at 3.45 Å", "Zn2": "2 Zn at 2.56 Å (118° apart), 5 Ca (4 at 3.24 and 1 at 3.31 Å) and 2 Ba at 3.59 Å"}, "lowest_mixture_of_other_formulas": [{"formula": "CaZn2", "space_group": "Imma", "share_of_atoms": 0.857, "formation_energy_eV_per_atom": -0.318, "structure_is_from": "the Materials Project"}, {"formula": "Ba", "share_of_atoms": 0.143}], "energy_above_that_mixture_meV_per_atom": 60}, "notes_on_the_results": {"notes": ["DFT reaches this structure both by itself and after a learned potential has taken the relaxation's first steps. No distortion of lower symmetry was looked for, except any that an order of spins or orbitals brings, so the crystal may be unstable against one.", "No lower state came from starting with parallel spins."]}, "run_times": {"relaxation_and_ground_state": ["The learned potential PET-MAD, first guess at the structure, which DFT may not use (7 atoms): 15 s on 4 vCPUs (AMD EPYC).", "r²SCAN single point, 6 runs (7 atoms): from 11 s (160 k-points, light settings) to 22 s (512 k-points) on 4 vCPUs (AMD EPYC), summing to 98 s.", "r²SCAN relaxation (7 atoms, 200 k-points, 6 steps): 12 s on 16 vCPUs (AMD EPYC).", "r²SCAN relaxation (7 atoms, 80 k-points, spin-polarised, 5 steps): 40 s on 4 vCPUs (AMD EPYC).", "r²SCAN single point with band energies (7 atoms, 243 k-points, bands at 220 k-points): 8 s on 16 vCPUs (AMD EPYC).", "Together these used 16 vCPU-minutes."]}}